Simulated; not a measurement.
{"series": "Ions by the loss of H from BH₃₋ₙ(OMe)ₙ, in the gas", "what_changes": "the number of H ligands that OMe replaces, n", "about": "These values are gathered from the members' own records, and the series may have further members that aren't given here. A pair of members is compared in the methods that have both. The methods disagree on it if two put it in opposite orders, each by more than any stated margin, and it's otherwise too close to tell if one is within that margin. Signs are counted likewise. A percentage is null where the mean size is within the margin. Agreement between methods doesn't show that they're right.", "quantities": [{"quantity": "the threshold at 0 K of dissociative attachment, with the electron on what is lost, in eV", "methods_and_checks": ["A threshold is the least energy that an electron has to bring for the parts at rest, with no barrier or resonance calculated, and a negative one means that the step gives out energy. Single points in PySCF, in a triple-zeta basis with diffuse functions (quadruple zeta for CCSD(T)), on ωB97X-D3(BJ) structures, with a shared spin–orbit shift and, unless the value is vertical, zero-point energy. A member may never have been made. Each ion has the lowest form that any start reached. Other isomers weren't searched for, and may lie lower. Thresholds of attachment aren't checked against measurements."], "members": [{"member": "e⁻ + BH3 → BH2 + H⁻", "ωB97M-V": 3.76, "PBE0-D3(BJ)": 3.73, "r²SCAN-D4": 3.6, "B2GP-PLYP-D3(BJ)": 3.9, "CCSD(T)": 3.75}, {"member": "e⁻ + BH2(OMe) → BH(OMe) + H⁻", "ωB97M-V": 3.71, "PBE0-D3(BJ)": 3.67, "r²SCAN-D4": 3.54, "B2GP-PLYP-D3(BJ)": 3.85, "CCSD(T)": 3.71}, {"member": "e⁻ + BH(OMe)2 → B(OMe)2 + H⁻", "ωB97M-V": 3.85, "PBE0-D3(BJ)": 3.77, "r²SCAN-D4": 3.65, "B2GP-PLYP-D3(BJ)": 3.97, "CCSD(T)": 3.85}], "agreement": {"margin": 0.05, "all methods": {"on_each_member's_sign": {"agree": 3, "disagree": 0}, "on_each_pair's_order": {"agree": 1, "disagree": 0, "too_close_to_tell": 2}}, "PBE0-D3(BJ) against ωB97M-V": {"on_each_member's_sign": {"agree": 3, "disagree": 0}, "on_each_pair's_order": {"agree": 1, "disagree": 0, "too_close_to_tell": 2}, "mean_difference": -0.05, "mean_absolute_difference_as_percent_of_the_mean_size": 1.3, "mean_absolute_difference_in_changes_between_members_as_percent_of_their_mean_size": 35.7}, "r²SCAN-D4 against ωB97M-V": {"on_each_member's_sign": {"agree": 3, "disagree": 0}, "on_each_pair's_order": {"agree": 1, "disagree": 0, "too_close_to_tell": 2}, "mean_difference": -0.177, "mean_absolute_difference_as_percent_of_the_mean_size": 4.7, "mean_absolute_difference_in_changes_between_members_as_percent_of_their_mean_size": 28.6}, "B2GP-PLYP-D3(BJ) against ωB97M-V": {"on_each_member's_sign": {"agree": 3, "disagree": 0}, "on_each_pair's_order": {"agree": 2, "disagree": 0, "too_close_to_tell": 1}, "mean_difference": 0.133, "mean_absolute_difference_as_percent_of_the_mean_size": 3.5, "mean_absolute_difference_in_changes_between_members_as_percent_of_their_mean_size": 14.3}, "CCSD(T) against ωB97M-V": {"on_each_member's_sign": {"agree": 3, "disagree": 0}, "on_each_pair's_order": {"agree": 2, "disagree": 0, "too_close_to_tell": 1}, "mean_difference": -0.00333, "mean_absolute_difference_as_percent_of_the_mean_size": 0.1, "mean_absolute_difference_in_changes_between_members_as_percent_of_their_mean_size": 7.1}}}, {"quantity": "the threshold at 0 K of dissociative ionisation, in eV", "methods_and_checks": ["A threshold is the least energy that an electron has to bring for the parts at rest, with no barrier or resonance calculated, and a negative one means that the step gives out energy. Single points in PySCF, in a triple-zeta basis with diffuse functions (quadruple zeta for CCSD(T)), on ωB97X-D3(BJ) structures, with a shared spin–orbit shift and, unless the value is vertical, zero-point energy. A member may never have been made. Each ion has the lowest form that any start reached. Other isomers weren't searched for, and may lie lower. The check that follows covers only the members that are marked as within it. On 16 measured thresholds of dissociative ionisation (of halomethanes, three hydrides and three carbonyls), ωB97M-V is off by a mean of 0.25 eV (2.1%), which passes the limit of 3% that was set beforehand, as do its trends."], "members": [{"member": "e⁻ + BH3 → BH2⁺ + H + 2 e⁻", "ωB97M-V": 12.68, "PBE0-D3(BJ)": 12.74, "r²SCAN-D4": 12.83, "B2GP-PLYP-D3(BJ)": 12.61, "CCSD(T)": 12.69}, {"member": "e⁻ + BH2(OMe) → BH(OMe)⁺ + H + 2 e⁻", "ωB97M-V": 10.69, "PBE0-D3(BJ)": 10.73, "r²SCAN-D4": 10.76, "B2GP-PLYP-D3(BJ)": 10.63, "CCSD(T)": 10.76}, {"member": "e⁻ + BH(OMe)2 → B(OMe)2⁺ + H + 2 e⁻", "ωB97M-V": 10.49, "PBE0-D3(BJ)": 10.47, "r²SCAN-D4": 10.52, "B2GP-PLYP-D3(BJ)": 10.41, "CCSD(T)": 10.6}], "agreement": {"margin": 0.05, "all methods": {"on_each_member's_sign": {"agree": 3, "disagree": 0}, "on_each_pair's_order": {"agree": 3, "disagree": 0}}, "PBE0-D3(BJ) against ωB97M-V": {"on_each_member's_sign": {"agree": 3, "disagree": 0}, "on_each_pair's_order": {"agree": 3, "disagree": 0}, "mean_difference": 0.0267, "mean_absolute_difference_as_percent_of_the_mean_size": 0.4, "mean_absolute_difference_in_changes_between_members_as_percent_of_their_mean_size": 3.7}, "r²SCAN-D4 against ωB97M-V": {"on_each_member's_sign": {"agree": 3, "disagree": 0}, "on_each_pair's_order": {"agree": 3, "disagree": 0}, "mean_difference": 0.0833, "mean_absolute_difference_as_percent_of_the_mean_size": 0.7, "mean_absolute_difference_in_changes_between_members_as_percent_of_their_mean_size": 5.5}, "B2GP-PLYP-D3(BJ) against ωB97M-V": {"on_each_member's_sign": {"agree": 3, "disagree": 0}, "on_each_pair's_order": {"agree": 3, "disagree": 0}, "mean_difference": -0.07, "mean_absolute_difference_as_percent_of_the_mean_size": 0.6, "mean_absolute_difference_in_changes_between_members_as_percent_of_their_mean_size": 0.9}, "CCSD(T) against ωB97M-V": {"on_each_member's_sign": {"agree": 3, "disagree": 0}, "on_each_pair's_order": {"agree": 3, "disagree": 0}, "mean_difference": 0.0633, "mean_absolute_difference_as_percent_of_the_mean_size": 0.6, "mean_absolute_difference_in_changes_between_members_as_percent_of_their_mean_size": 4.6}}}, {"quantity": "the threshold at 0 K of dissociative attachment, with the electron on what remains, in eV", "methods_and_checks": ["A threshold is the least energy that an electron has to bring for the parts at rest, with no barrier or resonance calculated, and a negative one means that the step gives out energy. Single points in PySCF, in a triple-zeta basis with diffuse functions (quadruple zeta for CCSD(T)), on ωB97X-D3(BJ) structures, with a shared spin–orbit shift and, unless the value is vertical, zero-point energy. A member may never have been made. Each ion has the lowest form that any start reached. Other isomers weren't searched for, and may lie lower. Thresholds of attachment aren't checked against measurements."], "members": [{"member": "e⁻ + BH3 → BH2⁻ + H", "note": "The singlet of BH2⁻ lies too close to its triplet to be sure of its spin.", "ωB97M-V": 4.25, "PBE0-D3(BJ)": 3.91, "r²SCAN-D4": 3.8, "B2GP-PLYP-D3(BJ)": 4.26, "CCSD(T)": 4.22}, {"member": "e⁻ + BH2(OMe) → BH(OMe)⁻ + H", "PBE0-D3(BJ)": 4.26}, {"member": "e⁻ + BH(OMe)2 → B(OMe)2⁻ + H", "ωB97M-V": 4.07, "PBE0-D3(BJ)": 4.04, "r²SCAN-D4": 4.06, "B2GP-PLYP-D3(BJ)": 4.14, "CCSD(T)": 4.06}]}]}